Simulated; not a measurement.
{"formula": "Ca2SnBi", "space_group": "P4/mmm", "property": "Mössbauer parameters", "of": {"nucleus": "119Sn"}, "method": {"name": "r²SCAN+rVV10", "program": "dft", "known_error": "In our tests its isomer shifts missed 27 measured ones by 0.12 mm/s on average, and its splittings were typically a quarter off, and too large for tin(II)."}, "notes": ["The parameters are for atoms at rest. Velocities are for the γ ray of 23.87 keV. The splitting has the sign of eQVzz, for the excited level's tabulated quadrupole moment Q of −132 mb (Stone, IAEA, INDC(NDS)-0833, 2021).", "The isomer shift is against CaSnO₃ or SnO₂, from the density at the nucleus by a straight line that is fitted to the measured shifts of 27 sites. How well it ranks similar crystals hasn't been tested.", "Spin–orbit coupling is left out, which can move the gradients at and beside Sn and Bi. In our tests it moved some heavy elements' by next to nothing, and Bi's in Bi₂Se₃ by over half."], "values": {"sites": {"Sn": {"isomer_shift_mm_per_s": 2.3, "quadrupole_splitting_mm_per_s": 2.01, "Vzz_1e21_V_per_m2": -24.3, "asymmetry": 0, "Vzz_axis": "along c"}}}, "structure": {"cell": {"a": 5.113, "c": 4.421}, "sites": [["Ca", "2e", 0, 0.5, 0.5], ["Sn", "1a", 0, 0, 0], ["Bi", "1c", 0.5, 0.5, 0]], "relaxed_in": "r²SCAN+rVV10", "starting_structure": "a calculated one from the Alexandria database"}, "ground_state": {"method": "r²SCAN+rVV10", "program": "dft", "energy_above_hull_meV_per_atom": 100, "magnetic_order": "none"}, "notes_on_the_results": {"notes": ["By Löwdin's projections, Sn's valence shell holds 1.56 s and 3.08 p electrons, of which the p orbital along the axis of Vzz holds 1.24 electrons, and the two across it 0.92 each on average. These counts move charge from anions to cations, so they compare only between sites with like neighbours, and to about 0.03 electron. In our tests such counts followed large changes of a gradient, but not always those of about 10%. In a few test crystals an s electron was worth about +3.6 mm/s of shift, and a p electron −0.4."]}, "run_times": {"this_property": ["r²SCAN+rVV10 single point with electric field gradients, 2 runs (4 atoms): 9 s (3,328 k-points) and 12 s (8,704 k-points) on 16 vCPUs (AMD EPYC).", "r²SCAN+rVV10 single point (4 atoms, 1,782 k-points): 16 s on 4 vCPUs (AMD EPYC).", "Together these used 6.7 vCPU-minutes."]}}